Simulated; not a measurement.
{"formula": "FePdTeO6", "space_group": "P4_2nm", "property": "electronic permittivity and Born charges", "method": {"name": "HSE06 perturbation theory, with the ions held, on the structure from r²SCAN+U (U = 2.5 eV on Fe), in its magnetic order and averaged over that order's domains", "program": "dft", "known_error": "In our tests of HSE06 on 15 magnetic insulators, beside four in which it gave no value or didn't finish, the electronic permittivity was typically 6% from the measured one, and no crystal's mean error was much over 10%, except in two compounds of Eu, whose values were 20 and 51% too high, but no tested crystal had a moment on a 4d or 5d metal."}, "notes": ["The indices and the reflectance, at normal incidence, hold well below the gap and above the vibrations, and the polarisability is by Clausius and Mossotti's relation. A single permittivity is a mean over directions, and the single index and the reflectance follow from the mean electronic permittivity. The principal indices are listed lowest first, and the birefringence is their spread.", "Tensors have x along a and y in the plane of a and b, and a Born tensor is that of the atom at its site's listed position, with a row for each direction of the field. An element's sites are numbered in the structure's order.", "The structure's stability wasn't tested in HSE06.", "The values leave out spin–orbit coupling.", "The remaining notes are on the crystal's structure and ground state.", "r²SCAN+U can choose the wrong magnetic order, or give one to a crystal that really has none."], "caution": "Some of these results are doubtful; see the notes after them.", "structure": {"cell": {"a": 4.65, "c": 9.289}, "sites": [["Fe", "2a", 0, 0, 0], ["Pd", "2a", 0, 0, 0.331], ["Te", "2a", 0, 0, 0.6654], ["O", "4c", 0.1872, 0.1872, 0.8271], ["O", "4c", 0.1944, 0.1944, 0.508], ["O", "4c", 0.2044, 0.2044, 0.1592]], "relaxed_in": "r²SCAN+U (U = 2.5 eV on Fe)", "starting_structure": "a calculated one from the Alexandria database"}, "values": {"electronic_permittivity": 6.51, "refractive_index": 2.55, "principal_refractive_indices": [2.498, 2.498, 2.655], "birefringence": 0.157, "reflectance_below_the_gap": 0.191, "electronic_polarisability_Å3_per_formula_unit": 15.5, "electronic_permittivity_tensor": [[6.24, 0, 0], [0, 6.24, 0], [0, 0, 7.05]], "born_charges_e": [{"site": "Fe", "mean": 4.25, "tensor": [[4.09, -0.65, 0], [-0.65, 4.09, 0], [0, 0, 4.56]]}, {"site": "Pd", "mean": 3.16, "tensor": [[2.89, -0.76, 0], [-0.76, 2.89, 0], [0, 0, 3.7]]}, {"site": "Te", "mean": 6.11, "tensor": [[5.91, -1.08, 0], [-1.08, 5.91, 0], [0, 0, 6.51]]}, {"site": "O1", "mean": -2.28, "tensor": [[-2.25, -1.1, -0.23], [-1.1, -2.25, -0.23], [-0.1, -0.1, -2.32]]}, {"site": "O2", "mean": -2.23, "tensor": [[-2.0, -0.81, -0.07], [-0.81, -2.0, -0.07], [-0.11, -0.11, -2.7]]}, {"site": "O3", "mean": -2.25, "tensor": [[-2.2, -1.09, -0.05], [-1.09, -2.2, -0.05], [0.08, 0.08, -2.36]]}]}, "ground_state": {"method": "r²SCAN+U", "program": "dft", "energy_above_hull_meV_per_atom": 25, "magnetic_order": "ferrimagnetic"}, "notes_on_the_results": {"notes": ["Where the gap without exact exchange is narrow or closed, as it is here, HSE06's electronic permittivity can be far off.", "The remaining notes are on the crystal's structure and ground state.", "A distortion to a lower symmetry strains the crystal by up to 1.3% and shifts atoms by up to 0.08 Å, which is averaged out in the structure that is given.", "The crystal has moments on Pd, which has no U, and in our tests on such compounds so narrow a gap in r²SCAN+U was typically a seventh of HSE06's."]}, "run_times": {"this_property": ["HSE06 single point (18 atoms, 48 k-points, spin-polarised): 5.7 min on 16 vCPUs (Intel Xeon).", "HSE06 DFPT permittivity and Born charges with their ground state (18 atoms, 48 k-points, further k-points of its own for the field's response, spin-polarised): 7.3 min on 32 vCPUs (AMD EPYC).", "Together these used 5.4 vCPU-hours."]}}